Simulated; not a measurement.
{"formula": "HBO2", "space_group": "P2_1/c", "property": "band gap under pressure", "method": {"name": "r²SCAN+rVV10, from cells of slightly less and more volume with the shape and atoms relaxed, at 0 K", "program": "dft", "known_error": "In our tests of r²SCAN on nine mostly stiff crystals without moments, the gap's dE/d ln V was on average 1.0 eV from the measured one and its dE/dP 7 meV per GPa, though a soft crystal's error per GPa can be many times that."}, "notes": ["Its molecules, chains or layers are only weakly bound to one another, so the modulus, and any slope per GPa, is rough.", "The remaining notes are on the crystal's structure and ground state.", "The gap in r²SCAN+rVV10 is typically 20 to 30% too narrow, by our tests."], "values": {"gap_slope_with_pressure_meV_per_GPa": 165, "gap_slope_with_log_volume_eV": -3.85, "least_direct_gap_slope_with_log_volume_eV": -3.82, "hydrostatic_bulk_modulus_GPa": 23.3}, "structure": {"cell": {"a": 6.716, "b": 8.848, "c": 6.809, "beta": 94.88}, "sites": [["H", "4e", 0.0672, 0.1327, 0.455], ["H", "4e", 0.1248, 0.1322, 0.0036], ["H", "4e", 0.3147, 0.0428, 0.9177], ["B", "4e", 0.1705, 0.6633, 0.9035], ["B", "4e", 0.3293, 0.0434, 0.2335], ["B", "4e", 0.4793, 0.7099, 0.7642], ["O", "4e", 0.0152, 0.7169, 1.0007], ["O", "4e", 0.183, 0.5132, 0.8604], ["O", "4e", 0.219, 0.0449, 0.0225], ["O", "4e", 0.3165, 0.7378, 0.3552], ["O", "4e", 0.3771, 0.1956, 0.2887], ["O", "4e", 0.497, 0.5587, 0.722]], "relaxed_in": "r²SCAN+rVV10", "starting_structure": "a measured one from the Crystallography Open Database"}, "ground_state": {"method": "r²SCAN+rVV10", "program": "dft", "energy_above_hull_meV_per_atom": 0, "band_gap_eV": 7.16, "magnetic_order": "none"}, "notes_on_the_results": {"notes": ["With 2% less and more volume (steps of 0.02 in ln V), and the shape and atoms relaxed, the pressure changes by +0.50 and −0.43 GPa, which is a bulk modulus of 23.3 GPa. Each 1% of volume changes a by 0.11%, b by 0.07% and c by 0.78%, and the angles too.", "The r²SCAN+rVV10 gap changes by +78 meV when squeezed and by −76 meV when stretched, so dE/d ln V is −3.85 eV and dE/dP is 165.2 meV per GPa.", "The least direct gap changes by +78 meV when squeezed and by −74 meV when stretched, so its dE/d ln V is −3.82 eV and its dE/dP is 164.1 meV per GPa.", "The remaining notes are on the crystal's structure and ground state.", "Its volume ends 5% smaller than in the measured structure from which it began. The calculation leaves out thermal and zero-point expansion."]}, "run_times": {"this_property": ["r²SCAN+rVV10 relaxation in a fixed cell, 7 runs (48 atoms, 96 k-points): from 15 s (1 step) to 45 s (7 steps) on 16 vCPUs (AMD EPYC), summing to 3.4 min.", "r²SCAN+rVV10 single point with band energies, 3 runs (48 atoms, 24 k-points): from 12 s (bands at 57 k-points) to 13 s (bands at 51 k-points) on 16 vCPUs (AMD EPYC), summing to 38 s.", "Together these used 64 vCPU-minutes."]}}